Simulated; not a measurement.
{"material": "amorphous Si₆₁B₃₃H₆ at 2.066 g/cm³", "family": "covalent amorphous films", "design": {"base": "Si", "second": "H", "second_percent": 6, "third": "B", "third_percent": 33, "fourth": null, "fourth_percent": 0, "packing": 89}, "nominal_atomic_percent": {"B": 33.0, "H": 6.0, "Si": 61.0}, "method": "Learned potentials (NEPs) cooled 6 melts of about 104 atoms (starting temperature 2300 to 2800 K) at 5 to 6.1 K/ps, at the design's density. Of several coolings of each, the amorphous one of lowest energy was annealed by the learned potential PET-MAD. The amorphous ones were 6 from NEP89. r²SCAN+rVV10 then relaxed each glass's atoms at 0 K. Springs hindered gas molecules from forming while it was hot, and where there is Si they also hinder any O from bonding to C or H. The density is an input. So fast a quench leaves far more dangling bonds than a real film has, and the composition may really crystallise or unmix. VASP then calculated the cells in r²SCAN+rVV10 at one k-point, without spin. A cell counts as relaxed if no force is over 0.15 eV/Å. A learned potential proposes how the ions follow a strain or a field, and directions in which it slides are pinned. That can leave one cell's modulus a fifth too high. The moduli are Voigt's averages, an upper bound. Neighbours are counted within 0.4 Å of the sum of their covalent radii but not across four-membered rings, and their means are over the atoms other than hydrogen. The mean bond length averages each kind of bond's median, and leaves out bonds to hydrogen. The formation energy is from the elements' crystals and molecules, whose runs had their own cutoff and k-meshes, with no correction. The electrons' responses are plain r²SCAN's. The spectrum is of independent electrons on a finer mesh, with the empty bands raised by HSE06's shift. The index is at 633 nm, from ε∞ in a finite field, with that spectrum's dispersion. A defect's absorption can pull a cell's index below √ε∞.", "check_against_measurements": {"summary": "Against measurements on deposited films, at their measured densities, this method's mean error, and its root-mean-square error in a change, were: Young's modulus 15% high and 31% (9 cases, and 4 with no value); index 31% high and 76% (10 cases, and 7 with no value); dielectric constant κ 4% low and 23% (13 cases, and 1 with no value). Over amorphous materials of all sorts, they were 1% high and 2% for 50 bond lengths, and 1% high and 13% for 53 coordination numbers. The index did no better than predicting no change. No formation energy or thermal conductivity was compared.", "properties": {"Young's modulus": {"bar": "missed, with an error in a change of 31%, against a bar of 22% and 143% for predicting no change", "least_change_taken_as_resolved": "37%"}, "dielectric constant κ": {"bar": "missed, with an error in a change of 23%, against a bar of 15% and 40% for predicting no change", "least_change_taken_as_resolved": "27%"}, "mean bond length": {"bar": "missed, with an error in a change of 2.7% among films, against a bar of 2% and 22% for predicting no change", "least_change_taken_as_resolved": "4%"}, "mean coordination number": {"bar": "missed, with an error in a change of 13% (15% among films), against a bar of 10% and 69% for predicting no change", "least_change_taken_as_resolved": "17%"}}, "failed": {"refractive index": "an error in a change of 76%, against a bar of 3.5% and 18% for predicting no change"}}, "caution": "Some of these results are doubtful; see the notes after them.", "density_g_per_cm3": {"mean": 2.066, "standard_error": 0.0, "cells": 6}, "youngs_modulus_gpa": {"mean": 110.08, "standard_error": 2.821, "cells": 6}, "mean_coordination": {"mean": 4.497, "standard_error": 0.022, "cells": 6}, "mean_bond_length_angstrom": {"mean": 2.138, "standard_error": 0.006, "cells": 6}, "formation_energy_ev_per_atom": {"mean": 0.302, "standard_error": 0.013, "cells": 6}, "pressure_gpa": {"mean": -3.858, "standard_error": 0.353, "cells": 6}, "reuss_lower_bound_on_youngs_modulus_gpa": 107.102, "neighbours": {"B": {"B": {"number": 3.551, "median_distance_angstrom": 1.79}, "H": {"number": 0.122, "median_distance_angstrom": 1.201}, "Si": {"number": 1.654, "median_distance_angstrom": 2.069}}, "H": {"B": {"number": 0.676, "median_distance_angstrom": 1.201}, "Si": {"number": 0.351, "median_distance_angstrom": 1.499}}, "Si": {"B": {"number": 0.894, "median_distance_angstrom": 2.069}, "H": {"number": 0.034, "median_distance_angstrom": 1.499}, "Si": {"number": 3.119, "median_distance_angstrom": 2.393}}}, "notes_on_the_results": {"remarks": ["Cell 1 gave no response to a field. Its ε∞ was very uneven or far too large, as a level in the gap can make it, and is left out.", "Cell 3 gave no response to a field. The electrons didn't reach self-consistency.", "Cell 4 gave no response to a field. Its gap in r²SCAN is under 0.25 eV, which is too narrow for a finite field.", "Cell 2's response to a field is kept, but is doubtful. Its gap in r²SCAN is under 0.25 eV on the spectrum's finer mesh, and defect levels often inflate such a cell's ε∞, which here is 15.3.", "HSE06's highest filled and lowest empty levels at Γ, which may be a defect's, lie 0.50, 0.63, 0.65, 0.16 eV apart in the cells. It puts the six levels on each side of the gap 0.33 eV further apart, on average, than r²SCAN does."]}, "run_times": ["melt and quenches on learned NEPs in LAMMPS, and an anneal on PET-MAD-S 1.6, 6 runs (103 to 106 atoms): 4,582 to 8,943 s each on 4 vCPUs (AMD EPYC).", "r²SCAN+rVV10 relaxation in VASP, 6 runs (103 to 106 atoms): 464 to 913 s each on 16 vCPUs (AMD EPYC, Intel Xeon).", "r²SCAN response to a field in VASP, 2 runs (103 atoms): 1,219 to 1,309 s each on 16 vCPUs (AMD EPYC).", "r²SCAN+rVV10 force constants in VASP, 2 runs (103 atoms): 355 to 421 s each on 16 vCPUs (AMD EPYC).", "r²SCAN+rVV10 elastic constants in VASP, 6 runs (103 to 106 atoms): 536 to 1,253 s each on 16 vCPUs (AMD EPYC, Intel Xeon).", "HSE06 levels in VASP, 4 runs (103 to 106 atoms): 74 to 94 s each on 16 vCPUs (AMD EPYC).", "r²SCAN optical spectrum in VASP, 4 runs (103 to 106 atoms): 361 to 563 s each on 16 vCPUs (AMD EPYC, Intel Xeon).", "r²SCAN response to a field in VASP, with no result, 2 runs: 129 to 2,257 s each on 16 vCPUs (Intel Xeon)."]}